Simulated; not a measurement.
{"formula": "C9H10N2O", "space_group": "P-1", "property": "electric field gradients and quadrupole couplings", "method": {"name": "r²SCAN+rVV10", "program": "dft", "known_error": "In our tests on 74 crystals, 83 quadrupole couplings of various elements lay typically 10% from the measured ones, and within 25% four times in five, though small ones can be far off."}, "notes": ["The gradients are for atoms at rest. Vzz is the tensor's principal value of largest size. A coupling is the size of eQVzz/h, for the isotope's tabulated quadrupole moment Q (Stone, IAEA, INDC(NDS)-0833, 2021). A site's number counts its element's sites in the structure's order.", "Our tests had no ²H, and no ¹⁴N in a molecule. Where water or a CH₃, NH₃ or NH₄ group turns, a measured coupling is an average, and can be far smaller.", "The remaining notes are on the crystal's structure and ground state.", "In a crystal of molecules, the gap in r²SCAN+rVV10 was typically 35 to 45% narrower than by G₀W₀ in our tests."], "caution": "Some of these results are doubtful; see the notes after them.", "values": {"sites": {"C1": {"Vzz_1e21_V_per_m2": 2.89, "asymmetry": 0.11}, "C2": {"Vzz_1e21_V_per_m2": 2.01, "asymmetry": 0.04}, "C3": {"Vzz_1e21_V_per_m2": 2.0, "asymmetry": 0.5}, "C4": {"Vzz_1e21_V_per_m2": -2.89, "asymmetry": 0.06}, "C5": {"Vzz_1e21_V_per_m2": 0.91, "asymmetry": 0.27}, "C6": {"Vzz_1e21_V_per_m2": -2.38, "asymmetry": 0.42}, "C7": {"Vzz_1e21_V_per_m2": 3.13, "asymmetry": 0.33}, "C8": {"Vzz_1e21_V_per_m2": 2.38, "asymmetry": 0.87}, "C9": {"Vzz_1e21_V_per_m2": -2.04, "asymmetry": 0.7}, "H1": {"Vzz_1e21_V_per_m2": 2.91, "asymmetry": 0.08, "isotope": "2H", "quadrupole_coupling_size_MHz": 0.201, "highest_NQR_line_MHz": 0.155}, "H2": {"Vzz_1e21_V_per_m2": 2.88, "asymmetry": 0.06, "isotope": "2H", "quadrupole_coupling_size_MHz": 0.199, "highest_NQR_line_MHz": 0.152}, "H3": {"Vzz_1e21_V_per_m2": 2.83, "asymmetry": 0.05, "isotope": "2H", "quadrupole_coupling_size_MHz": 0.196, "highest_NQR_line_MHz": 0.149}, "H4": {"Vzz_1e21_V_per_m2": 2.95, "asymmetry": 0.07, "isotope": "2H", "quadrupole_coupling_size_MHz": 0.204, "highest_NQR_line_MHz": 0.156}, "H5": {"Vzz_1e21_V_per_m2": 2.76, "asymmetry": 0.05, "isotope": "2H", "quadrupole_coupling_size_MHz": 0.19, "highest_NQR_line_MHz": 0.145}, "H6": {"Vzz_1e21_V_per_m2": 2.67, "asymmetry": 0.05, "isotope": "2H", "quadrupole_coupling_size_MHz": 0.184, "highest_NQR_line_MHz": 0.14}, "H7": {"Vzz_1e21_V_per_m2": 2.68, "asymmetry": 0.05, "isotope": "2H", "quadrupole_coupling_size_MHz": 0.185, "highest_NQR_line_MHz": 0.141}, "H8": {"Vzz_1e21_V_per_m2": 2.73, "asymmetry": 0.04, "isotope": "2H", "quadrupole_coupling_size_MHz": 0.189, "highest_NQR_line_MHz": 0.143}, "H9": {"Vzz_1e21_V_per_m2": 2.66, "asymmetry": 0.2, "isotope": "2H", "quadrupole_coupling_size_MHz": 0.184, "highest_NQR_line_MHz": 0.147}, "H10": {"Vzz_1e21_V_per_m2": 2.79, "asymmetry": 0.12, "isotope": "2H", "quadrupole_coupling_size_MHz": 0.193, "highest_NQR_line_MHz": 0.15}, "O": {"Vzz_1e21_V_per_m2": 16.3, "asymmetry": 0.9, "isotope": "17O", "quadrupole_coupling_size_MHz": 10.1, "highest_NQR_line_MHz": 2.72}, "N1": {"Vzz_1e21_V_per_m2": -3.38, "asymmetry": 0.1, "Vzz_axis": "at 90° to its shortest bond (to C)", "isotope": "14N", "quadrupole_coupling_size_MHz": 1.67, "highest_NQR_line_MHz": 1.29}, "N2": {"Vzz_1e21_V_per_m2": -5.68, "asymmetry": 0.61, "Vzz_axis": "at 54° to its shortest bond (to C)", "isotope": "14N", "quadrupole_coupling_size_MHz": 2.81, "highest_NQR_line_MHz": 2.54}}}, "structure": {"cell": {"a": 7.109, "b": 8.029, "c": 8.185, "alpha": 61.07, "beta": 67.19, "gamma": 86.29}, "sites": [["C", "2i", -0.0055, 0.4339, 0.3207], ["C", "2i", 0.0111, 0.2634, 0.3097], ["C", "2i", 0.119, 0.6031, 0.1599], ["C", "2i", 0.152, 0.2606, 0.1404], ["C", "2i", 0.1818, 0.0885, 0.1155], ["C", "2i", 0.2597, 0.6039, 0.9831], ["C", "2i", 0.3706, 0.2118, 0.5332], ["C", "2i", 0.4192, 0.4721, 0.7898], ["C", "2i", 0.4861, 0.6668, 0.6854], ["H", "2i", 0.0932, 0.8671, 0.5652], ["H", "2i", 0.1198, 0.5709, 0.5424], ["H", "2i", 0.0699, 0.9659, 0.2495], ["H", "2i", 0.1111, 0.7366, 0.1629], ["H", "2i", 0.1648, 0.1131, -0.0214], ["H", "2i", 0.2665, 0.3007, 0.5833], ["H", "2i", 0.277, 0.0979, 0.5484], ["H", "2i", 0.3372, 0.0527, 0.0978], ["H", "2i", 0.4505, -0.014, 0.7209], ["H", "2i", 0.461, 0.3622, 0.7475], ["O", "2i", 0.4821, 0.1283, 0.6585], ["N", "2i", 0.2736, 0.4311, 0.9797], ["N", "2i", 0.39, 0.747, 0.8047]], "relaxed_in": "r²SCAN+rVV10", "starting_structure": "a measured one from the Crystallography Open Database"}, "ground_state": {"method": "r²SCAN+rVV10", "program": "dft", "energy_above_hull_meV_per_atom": 176, "magnetic_order": "none"}, "notes_on_the_results": {"notes": ["By Löwdin's projections, N1's p orbital along the axis of Vzz holds 1.42 electrons, and the two across it 1.21 each on average; N2's p orbital along the axis of Vzz holds 1.51 electrons, and the two across it 1.22 each on average. These counts move charge from anions to cations, so they compare only between sites with like neighbours, and to about 0.03 electron. In our tests such counts followed large changes of a gradient, but not always those of about 10%.", "Where the asymmetry is near 1, Vzz's sign and axis say little.", "The remaining notes are on the crystal's structure and ground state.", "Its volume ends 8% smaller than in the measured structure from which it began. The calculation leaves out thermal and zero-point expansion."]}, "run_times": {"this_property": ["r²SCAN+rVV10 single point with electric field gradients (44 atoms, 120 k-points): 38 s on 16 vCPUs (Intel Xeon).", "r²SCAN+rVV10 single point (44 atoms, 120 k-points): 50 s on 16 vCPUs (Intel Xeon).", "Together these used 23 vCPU-minutes."]}}